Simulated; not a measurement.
{"formula": "CaMg3GeN4", "space_group": "Cm", "property": "point defect", "of": {"defect": "Co on Mg's site", "site": ["Mg", "2a", 0.3381, 0, 0.5367]}, "method": {"name": "r²SCAN supercell at one k-point, searched from several starting structures in PBEsol, corrected for its size, and set against HSE06's band edges", "program": "VASP 6.6.1, with our DFT code for the band edges and the permittivity, and pydefect 0.10.1 for the correction", "known_error": "Twenty-nine levels of Ti to Cu, nearly all in tetrahedral semiconductors, were 0.2 eV from measured ones on average, but both in gaps of over 3.5 eV were 0.8 too high; formation energies were 0.5 eV off for Schottky and Frenkel pairs, nearly all in halides, and a like calculation of neutral oxygen vacancies was 0.8 eV off."}, "notes": ["Only the nearest neighbours are listed, so longer bonds may be left out.", "The remaining notes are on the crystal's structure and ground state.", "The gap in r²SCAN is typically 20 to 30% too narrow, by our tests."], "caution": "Some of these results are doubtful; see the notes after them.", "values": {"host_band_gap_eV": 2.32, "stable_charges": [1, 0], "further_charges_may_be_stable": true, "transition_levels": [{"charges": "+1/0", "above_valence_band_eV": 1.2, "below_conduction_band_eV": 1.12}], "formation_energy_with_fermi_level_at_valence_band_top_eV": {"+1": -0.09, "0": 1.11}, "formation_energy_with_fermi_level_in_mid_gap_eV": 1.07, "growth_for_these_energies": {"chemical_potentials_from_elements_at_0_K_eV": {"Co": -0.1, "Mg": -1.26}, "in_equilibrium_with": ["the phases into which the crystal would decompose, in its place", "solid Mg₃N₂ from the Materials Project", "solid Ca₄GeN₄ from the Materials Project", "solid MgGeN₂ from the Materials Project", "solid CaCoN (structure by analogy)", "solid Ca₃GeN₃ from OQMD"]}, "unpaired_electrons": {"+1": 4, "0": 3}, "capture_of_a_carrier": {"charge_before": 0, "captures": "hole", "zero_phonon_line_eV": 1.2, "relaxation_energy_eV": 0.87, "mean_phonon_energy_meV": 42, "huang_rhys_factor": 20.7, "classical_barrier_to_nonradiative_capture_eV": 0.03, "emission_peak_if_radiative_eV": null, "emission_width_at_300_K_eV": null}}, "structure": {"cell": {"a": 11.378, "b": 3.296, "c": 8.249, "beta": 131.99}, "sites": [["Ca", "2a", 0, 0, 0], ["Mg", "2a", 0.1413, 0, 0.7886], ["Mg", "2a", 0.3381, 0, 0.5367], ["Mg", "2a", 0.7895, 0, 0.152], ["Ge", "2a", 0.5856, 0, 0.3785], ["N", "2a", 0.1395, 0, 0.5378], ["N", "2a", 0.3815, 0, 0.1127], ["N", "2a", 0.5566, 0, 0.8377], ["N", "2a", 0.7257, 0, 0.333]], "relaxed_in": "r²SCAN", "starting_structure": "a calculated one, made by putting other elements into a structure from the Materials Project or the Crystallography Open Database and relaxing it with the learned potential PET-OMat"}, "ground_state": {"method": "r²SCAN", "program": "our DFT code", "energy_above_hull_meV_per_atom": 47, "magnetic_order": "none"}, "notes_on_the_results": {"notes": ["Charges from +3 to −1 were calculated, in a supercell of 72 atoms whose images lie 10.6 Å apart. There, at one mean-value k-point, away from Γ, VASP relaxed 32 defect structures with PBEsol, and then, with r²SCAN, the best at each charge that the defect held. A relaxation stops, often at its first step in the second functional, once it is predicted to gain under 4 meV more in the first or 8 meV in the second, and that gain is counted. One that runs out of steps may have up to 50 meV left. The size correction (after Kumagai and Oba) uses a static permittivity of 10.5 to 15.8 by axis. Of three sites it is on the one that is lowest at a charge of +1, by 0.32 and 0.47 eV in PBEsol. Its other charges were started only there, and on another site its levels may differ.", "Aligned by the mean electrostatic potential, HSE06's valence-band top lies 0.59 eV below r²SCAN's, and its conduction-band bottom 0.12 eV above r²SCAN's, whose gap is 1.62 eV with the supercell's settings. Unless it is said below, a deep level stays put while those edges move, so its depth changes by that edge's shift.", "At a charge of +1, with four unpaired electrons and 76% of the atoms' spin on one Co, it has 4 N at 1.84 to 2.20 Å, where Mg had 4 N at 2.02 to 2.27 Å. At a charge of 0, with three unpaired electrons and 85% of the atoms' spin on one Co, it has 3 N at 1.85 to 1.99 Å, where Mg had 4 N at 2.02 to 2.27 Å (of which 1 N is now 2.97 Å away). At a charge of +2, with three unpaired electrons and 77% of the atoms' spin on one Co, it has 4 N at 1.77 to 2.25 Å, where Mg had 4 N at 2.02 to 2.27 Å. At a charge of +3, it has 4 N at 1.72 to 1.91 Å, where Mg had 4 N at 2.02 to 2.27 Å.", "By these energies the crystal can't form from N₂ at 1000 K and 1 bar (−1.03 eV for N), so, of the growths that its competing phases allow, the one that needs the least of that gas is taken, whether or not it is the best. These energies put the crystal 23 meV per atom above its competing phases of other formulas, which is within the functional's error, so it is taken as level with them, which narrows the chemical potentials' range or fixes them.", "At a charge of 0 the defect can capture a hole from the valence-band top, which frees 1.20 eV. The atoms then move, by 3.3 amu^½ Å in mass-weighted distance, and give 0.87 eV to phonons, so the emission peaks at 0.33 eV. Of that relaxation, 0.26 eV is the correction for the cell's size, mostly for the ions' polarisation beyond it. The motion and its forces are only those within the cell. By the forces that set off that motion, the phonons' mean energy is 42 meV, and so the Huang–Rhys factor is 21. That makes the band 0.45 eV wide at half its height in the cold, and 0.55 eV at 300 K. The two states' parabolas cross 0.03 eV up, which is the classical barrier to capture without light. Any error in HSE06's gap passes into these energies. Stiff modes rule the phonons' mean energy, so the Huang–Rhys factor is a lower bound. This isn't the light of a transition within Co's own d or f shells, which wasn't calculated. By these energies so much of what the capture frees goes to phonons that it would hardly give light, so its peak and width are only for information. The hole is taken from its band's edge, though by this method it first traps itself in this crystal, by perhaps 0.24 eV, which would lower the zero-phonon line by as much. In our tests in GaN, this method's emission peaks were 0.15 to 0.9 eV too low.", "Where Co has a partly filled d or f shell, its levels are less sure, since r²SCAN misplaces such a shell. The spin isn't settled, since with one unpaired electron the charge of +2 lies only about 0.01 eV higher than with three.", "At a charge of +2, but for the move of the valence-band top to HSE06's, holes are bound hardly more deeply than in the perfect crystal, if at all, and may lie on the host. So that charge isn't counted. Whether a charge more positive than +1 is stable isn't known, since that turns on an energy that this method can't give.", "These numbers aren't settled, and are only for information. With the Fermi level at the valence-band top, the formation energy came out at −0.43 eV at a charge of +3 and −0.33 eV at +2. Counted from the valence-band top, the runs put the level (+3/+2) at 0.10 eV and the level (+2/+1) at 0.24 eV.", "With the Fermi level less than 0.09 eV above the valence-band top its energy is below zero, so it would form until it had pushed the Fermi level back.", "The remaining notes are on the crystal's structure and ground state.", "The crystal lies 47 meV per atom above another structure of this formula, one built by analogy with a form of CaMg₃SiN₄, in space group I4_1/a."]}, "run_times": {"this_property": ["Our DFT code, r²SCAN single point (9 atoms, 81 k-points): 13 s on 4 vCPUs (Intel Xeon).", "Our DFT code, HSE06 single point with band energies (9 atoms, 81 k-points, bands at 2 k-points): 62 s on 16 vCPUs (Intel Xeon).", "Our DFT code, r²SCAN single point with band energies (9 atoms, 192 k-points, bands at 4 k-points): 18 s on 4 vCPUs (Intel Xeon).", "Our DFT code, r²SCAN DFPT Γ-point phonons, permittivity and Born charges with their ground state (9 atoms, 144 k-points, further k-points of its own for the field's response): 4.3 min on 4 vCPUs (Intel Xeon Platinum 8259CL).", "pydefect, finite-size charge corrections, 34 runs: 2 to 3 s each on 4 vCPUs, summing to 77 s.", "Its runs, timed or not, include those on the perfect crystal, and any on an element, but not those behind its hull of competing phases."]}}